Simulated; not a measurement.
{"formula": "EuMg2Bi2", "space_group": "P-3m1", "property": "phonon spectrum", "method": {"name": "harmonic phonons by finite displacements in r²SCAN+rVV10", "program": "The DFT code for the forces and phonopy 4.13 for the interpolation, with our own scripts for the force constants and sums", "known_error": "In our tests of r²SCAN on magnetic insulators, mostly with a U, the highest optical frequency at Γ, without any longitudinal shift, was typically 1% from the measured one and at worst 35% (17 crystals), and the entropy, which lacks the spins' part, up to 22% too low (4)."}, "notes": ["The force constants are from frozen waves at 4 distinct wavevectors, on a superlattice that is at least 9 Å across.", "The band gap in r²SCAN+rVV10 is too small for Born charges, so the LO–TO splitting is left out near Γ, and the top of each band of modes may be too low. So may the highest frequency, and any gap between the bands may be too wide or not be real.", "On a superlattice under 10 Å across the displacements may be off by 5% or more, since it has few of the long waves on which they rest.", "The sums over the modes are given whether or not the crystal survives to each temperature, and leave out anharmonicity, thermal expansion and the spins' part.", "An instability between the calculated wavevectors could be missed, as could a weak one to a uniform strain.", "The Debye temperature is that of a Debye spectrum with the same mean frequency, and can lie far from the usual one, which rests on the sound waves.", "The dispersion's lines are in the reciprocal axes of the conventional cell, and run from Γ up to the wave that doubles the primitive cell. A point with * is interpolated, which is least sure for the lowest branches, and can make a real mode imaginary. On a superlattice under 10 Å across, a low mode with * can be off by half or more, as one was in our test of HfVGe. Without the LO–TO splitting, its longitudinal modes may be too low at ζ = 0, and any interpolated point is less sure.", "The vibrations are calculated without spin–orbit coupling, which can shift them with such heavy atoms.", "The remaining notes are on the crystal's structure and ground state.", "r²SCAN can make the volume of a compound of divalent Eu 5% too small.", "r²SCAN puts europium's filled 4f states too high, so the real gap may be much wider than r²SCAN's.", "With spin–orbit coupling a gap in r²SCAN+rVV10 is usually too narrow, so it needn't be nearer the real one than the gap without.", "r²SCAN+rVV10 can choose the wrong magnetic order, or give one to a crystal that really has none."], "caution": "Some of these results are doubtful; see the notes after them.", "structure": {"cell": {"a": 4.773, "c": 7.8}, "sites": [["Eu", "1a", 0, 0, 0], ["Mg", "2d", "1/3", "2/3", 0.372], ["Bi", "2d", "1/3", "2/3", 0.7521]], "relaxed_in": "r²SCAN+rVV10", "starting_structure": "a measured one from the Crystallography Open Database"}, "values": {"has_imaginary_modes": false, "highest_frequency_cm-1": 260, "optical_frequencies_at_gamma_cm-1": [60, 60, 81, 81, 88, 94, 203, 203, 208, 222, 222, 222], "frequencies_at_zone_boundary_cm-1": {"A": [36, 36, 46, 46, 56, 67, 84, 84, 107, 203, 203, 210, 221, 221, 234], "L": [38, 41, 62, 68, 70, 79, 88, 92, 100, 183, 191, 193, 218, 240, 260], "M": [51, 52, 54, 63, 64, 84, 88, 93, 101, 182, 191, 193, 219, 237, 252]}, "dispersion_cm-1": {"(ζ, 0, 0)": {"ζ = 0": [0, 0, 0, 60, 60, 81, 81, 88, 94, 203, 203, 208, 222, 222, 222], "ζ = 1/8*": [18, 20, 35, 60, 62, 77, 80, 92, 93, 194, 202, 213, 218, 221, 231], "ζ = 1/4*": [33, 38, 60, 62, 63, 73, 80, 91, 97, 187, 198, 203, 220, 228, 241], "ζ = 3/8*": [44, 52, 56, 58, 70, 82, 82, 92, 100, 183, 194, 194, 219, 235, 249], "ζ = 1/2": [51, 52, 54, 63, 64, 84, 88, 93, 101, 182, 191, 193, 219, 237, 252]}, "(ζ, ζ, 0)": {"ζ = 0": [0, 0, 0, 60, 60, 81, 81, 88, 94, 203, 203, 208, 222, 222, 222], "ζ = 1/6*": [35, 49, 60, 61, 67, 73, 83, 91, 97, 184, 194, 204, 220, 233, 241], "ζ = 1/4*": [46, 55, 55, 69, 74, 85, 85, 89, 96, 180, 183, 206, 224, 238, 243], "ζ = 1/3*": [51, 51, 53, 79, 79, 86, 86, 91, 91, 178, 178, 209, 231, 238, 238], "ζ = 1/2": [51, 52, 54, 63, 64, 84, 88, 93, 101, 182, 191, 193, 219, 237, 252]}, "(0, 0, ζ)": {"ζ = 0": [0, 0, 0, 60, 60, 81, 81, 88, 94, 203, 203, 208, 222, 222, 222], "ζ = 1/8*": [11, 11, 18, 58, 58, 82, 82, 85, 97, 203, 203, 209, 221, 221, 224], "ζ = 1/4*": [22, 22, 34, 55, 55, 80, 82, 82, 102, 203, 203, 209, 221, 221, 228], "ζ = 3/8*": [31, 31, 48, 50, 50, 73, 83, 83, 106, 203, 203, 210, 221, 221, 232], "ζ = 1/2": [36, 36, 46, 46, 56, 67, 84, 84, 107, 203, 203, 210, 221, 221, 234]}}, "density_of_states": {"bin_width_cm-1": 20, "percent_of_modes": [0, 4, 17, 16, 21, 1, 0, 0, 2, 12, 10, 11, 6, 0]}, "mean_frequency_cm-1": 127, "mean_frequency_by_element_cm-1": {"Eu": 75, "Mg": 205, "Bi": 75}, "debye_temperature_of_the_mean_frequency_K": 244, "widest_gap_cm-1": 70, "branch_groups": [{"branches": 9, "range_cm-1": [0, 107], "kinetic_energy_percent": {"Bi": 63, "Eu": 33}}, {"branches": 6, "range_cm-1": [177, 260], "kinetic_energy_percent": {"Mg": 94}}], "zero_point_energy_meV_per_atom": 23.6, "vibrational_free_energy_meV_per_atom": {"50 K": 22, "100 K": 15, "200 K": -12, "298 K": -51, "600 K": -213, "1000 K": -487}, "vibrational_entropy_J_per_K_mol_atoms": {"50 K": 7.9, "100 K": 18.4, "200 K": 33.0, "298 K": 42.3, "600 K": 59.4, "1000 K": 72.0}, "isochoric_heat_capacity_J_per_K_mol_atoms": {"50 K": 11.6, "100 K": 18.5, "200 K": 22.9, "298 K": 23.9, "600 K": 24.7, "1000 K": 24.9}, "isochoric_specific_heat_at_298_K_J_per_g_K": 0.194, "mean_on_site_force_constant_N_per_m": {"Eu": 55, "Mg": 63, "Bi": 87}, "rms_displacement_along_one_axis_at_298_K_Å": {"Eu": 0.112, "Mg": 0.117, "Bi": 0.103}, "rms_displacement_along_one_axis_at_0_K_Å": {"Eu": 0.041, "Mg": 0.062, "Bi": 0.036}, "rms_displacement_by_axis_at_298_K_Å": {"Eu": {"c": 0.109, "perpendicular to c": 0.113}, "Mg": {"c": 0.118, "perpendicular to c": 0.117}, "Bi": {"c": 0.104, "perpendicular to c": 0.103}}}, "measured": ["The measured heat capacity is about 24.5 J/(K·mol of atoms), at 300 K, by calorimetry (Pakhira et al., arXiv:2004.03753, 2020).", "A measured heat capacity is at constant pressure, and so tends to lie above one at constant volume. It also includes any share of the spins and of the conduction electrons.", "Measured: heat capacity 24.5 J/(K·mol of atoms) (trigonal CaAl2Si2-type, single crystal, 300 K, PPMS heat capacity).", "Measured: heat capacity 122 J/(mol K), or 24.5 J/(K·mol of atoms) (trigonal CaAl2Si2-type, single crystal, 300 K, PPMS heat capacity).", "Measured: heat capacity 122 J/(mol K) (trigonal CaAl2Si2-type, single crystal, 300 K, PPMS heat capacity)."], "ground_state": {"method": "r²SCAN+rVV10", "program": "dft", "energy_above_hull_meV_per_atom": 0, "magnetic_order": "antiferromagnetic"}, "notes_on_the_results": {"notes": ["With so small a gap the electrons are smeared by 0.15 eV, as a metal's are, which can put some of them across it.", "The zone's boundary is listed only where a wave doubles the cell. The softest mode there has 61% of its kinetic energy on Bi and 35% on Eu, and moves the atoms mostly perpendicular to c. Eu moves furthest.", "The forces are those of its calculated antiferromagnetic order at 0 K."]}, "run_times": {"this_property": ["r²SCAN+rVV10 single point, 23 runs (spin-polarised): from 82 s (10 atoms, 432 k-points) to 4.0 min (20 atoms, 216 k-points) on 16 vCPUs (AMD EPYC), summing to 61 min.", "phonopy, phonon spectrum and thermal properties from given force constants (5 atoms): 2 s on 4 vCPUs (Intel Xeon).", "phonopy, phonon density of states from given force constants (5 atoms): 1 s on 4 vCPUs (Intel Xeon).", "phonopy, phonon dispersion from given force constants (5 atoms): 1 s on 4 vCPUs (Intel Xeon).", "Together these used 16 vCPU-hours."]}}